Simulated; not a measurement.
{"formula": "Co2Pd2O7", "space_group": "Fd-3m", "property": "relaxed structure and formation energy", "method": {"name": "r²SCAN+U (U = 2.3 eV on Co)", "program": "dft", "known_error": "On oxides and halides with a U in our tests, it missed measured formation enthalpies by 0.03 eV per atom and volumes by 1% on average. Its competing phases and elements may have used any of our builds. Put on one zero, their energies agreed within 0.13 meV per atom in nine of ten, but about one magnetic run in fifty ended in another state."}, "notes": ["A learned potential took the relaxation's first steps, and DFT finished it. No distortion of lower symmetry was looked for, except any that an order of spins or orbitals brings, so the crystal may be unstable against one.", "The hull is built from a list of measured and predicted phases of these elements, in the same method. Most of those were relaxed by a learned potential and then loosely by DFT, which in a few left the potential's cell as it was.", "The energies of the metals with a U, and of O₂, F₂ and Cl₂, each have a shift that is fitted to measured formation enthalpies.", "The states at the Fermi level are averaged over about 0.1 eV.", "A label such as O1 counts that element's sites, in the structure's order.", "The formation energy is relative to Co's fitted energy, fcc Pd (ferromagnetic in r²SCAN, unlike the real metal; the moments lower that metal by about 10 meV per Pd atom) and O₂'s fitted energy.", "Our list of phases has no other structure of this formula, so none was compared.", "r²SCAN+U can choose the wrong magnetic order, or give one to a crystal that really has none."], "caution": "Some of these results are doubtful; see the notes after them.", "values": {"formation_energy_eV_per_atom": -0.718, "energy_above_hull_meV_per_atom": 136, "band_gap_eV": 0.0, "states_at_fermi_level_per_eV_per_atom": 0.33, "unenhanced_sommerfeld_coefficient_mJ_per_K2_per_mol_of_atoms": 0.77, "density_g_per_cm3": 6.6, "volume_Å3_per_atom": 10.13, "magnetic_order": "ferromagnetic", "kind_of_order_is_decided_in_this_method": true, "net_moment_μB_per_formula_unit": 4.0, "dimensions_of_bonding": 3, "is_polar": false, "nearest_neighbours_Å": {"Pd–O": 1.96, "Co–O": 2.08}, "neighbours": {"Co": "8 O (2 at 2.08 and 6 at 2.23 Å) [CoO₈ cube]", "Pd": "6 O at 1.96 Å", "O1": "4 Co at 2.08 Å", "O2": "2 Pd at 1.96 Å (121° apart) and 2 Co at 2.23 Å"}, "shortest_distances_of_other_pairs_Å": {"Co–Co": 3.4, "Co–Pd": 3.4, "Pd–Pd": 3.4}, "lowest_mixture_of_other_formulas": [{"formula": "PdO2", "space_group": "Pnnm", "share_of_atoms": 0.545, "formation_energy_eV_per_atom": -0.547, "structure_is_by_analogy": true}, {"formula": "Co3O4", "space_group": "Fd-3m", "share_of_atoms": 0.424, "formation_energy_eV_per_atom": -1.309, "structure_is_from": "the Materials Project"}, {"formula": "O2", "share_of_atoms": 0.03}], "energy_above_that_mixture_meV_per_atom": 136}, "structure": {"origin_choice": 2, "cell": {"a": 9.625}, "sites": [["Co", "16c", 0, 0, 0], ["Pd", "16d", 0.5, 0.5, 0.5], ["O", "8a", 0.125, 0.125, 0.125], ["O", "48f", 0.3997, 0.125, 0.125]], "relaxed_in": "r²SCAN+U (U = 2.3 eV on Co)", "before_relaxation": {"source": "a calculated one from the Alexandria database", "space_group": "Fd-3m", "origin_choice": 2, "cell": {"a": 9.736}, "sites": [["Co", "16c", 0, 0, 0], ["Pd", "16d", 0.5, 0.5, 0.5], ["O", "8a", 0.125, 0.125, 0.125], ["O", "48f", 0.397, 0.125, 0.125]]}}, "notes_on_the_results": {"notes": ["Through its 8 O, Co shares edges with 6 Co and 6 Pd. Through its 6 O, Pd shares edges with 6 Co, and corners with 6 Pd (Pd–O–Pd 121°).", "The Co ions lie on a symmetry axis and, by a rough count from the net moment, may have their d level partly filled, and no run started from a Jahn–Teller distortion that alternates from ion to ion. So r²SCAN+U could have missed a gap that needs such a distortion, or an order of the orbitals or charges.", "Occupations of the d shells' natural orbitals, out of 1 for each spin, with U = 2.3 eV on Co: Co, majority 0.99 × 2, 0.98 × 2, 0.85 and minority 1.00 × 2, 0.15, 0.10 × 2.", "The electrons with a U may settle in several states, and this is the lowest that a search found in this cell.", "The crystal comes out as a metal with its U, which suits insulators: a U favours moments, and an order of charges or orbitals that would open a gap can be missed."]}, "run_times": {"relaxation_and_ground_state": ["The learned potential PET-OMat, first guess at the structure, which DFT may not use (22 atoms): 9 s on 4 vCPUs (AMD EPYC).", "r²SCAN+U single point, 10 runs (22 atoms, spin-polarised): from 9 s (3×3×3 k-mesh, light settings) to 25 s (5×5×5 k-mesh, light settings) on 4 vCPUs (AMD EPYC), summing to 2.6 min.", "r²SCAN+U single point, 11 runs (spin-polarised): from 9 s (22 atoms, 5×5×5 k-mesh, light settings) to 82 s (44 atoms, 256 k-points) on 16 vCPUs (AMD EPYC), summing to 4.3 min.", "r²SCAN+U search for the lowest filling of the orbitals, 2 runs (22 atoms, 16 k-points, spin-polarised, light settings): 11 to 32 s each on 4 vCPUs (AMD EPYC).", "r²SCAN+U relaxation, 3 runs (spin-polarised): from 13 s (22 atoms, 6×6×6 k-mesh, 4 steps) to 56 s (44 atoms, 108 k-points, 5 steps) on 16 vCPUs (AMD EPYC), summing to 2.0 min.", "r²SCAN+U single point (22 atoms, 5×5×5 k-mesh, light settings): 14 s on 4 vCPUs (AMD EPYC).", "r²SCAN+U single point with band energies, 2 runs (22 atoms, 8×8×8 k-mesh, spin-polarised): 20 s (bands at 45 k-points) and 26 s (bands at 2 k-points) on 16 vCPUs (AMD EPYC).", "Together these used 2.1 vCPU-hours."]}}